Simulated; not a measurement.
{"formula": "BaAg2GeSe4", "space_group": "I222", "property": "lattice thermal conductivity", "of": {"temperature_K": 300}, "method": {"name": "the phonons' Boltzmann equation with three-phonon, four-phonon and isotope scattering, and wave-like tunnelling between branches, on forces from r²SCAN+rVV10", "program": "The DFT code, phono3py 4.13 and FourPhonon 1.3, with our own scripts for the force constants", "known_error": "In our tests near 300 K, some in PBEsol, crystals that were too anharmonic for this method or had imaginary modes came out at 0.3 to 4 times the measured value."}, "notes": ["Wavevectors q are in the reciprocal axes of the conventional cell.", "The remaining notes are on the crystal's structure and ground state.", "r²SCAN+rVV10 puts Cu's and Ag's filled d levels too high, so such a compound's gap is typically 0.6 to 1.1 eV too narrow, and can close."], "caution": "Some of these results are doubtful; see the notes after them.", "structure": {"cell": {"a": 7.05, "b": 7.276, "c": 8.221}, "sites": [["Ag", "4i", 0, 0, 0.3148], ["Ba", "2b", 0.5, 0, 0], ["Ge", "2d", 0, 0.5, 0], ["Se", "8k", 0.1927, 0.3081, 0.8377]], "relaxed_in": "r²SCAN+rVV10", "starting_structure": "a measured one from the Crystallography Open Database"}, "values": {"conductivity_W_per_m_K": null}, "ground_state": {"method": "r²SCAN+rVV10", "program": "dft", "energy_above_hull_meV_per_atom": 0, "magnetic_order": "none"}, "notes_on_the_results": {"notes": ["The conductivity isn't settled, since at 300 K the calculated widths of its phonons are on average 8.9% of their frequencies, and we trust this perturbation theory only up to 8%. Without four-phonon scattering, whose calculated rates are unsure once they are so high, the mean width would be 3.9%. The fitted force constants give no imaginary phonon.", "The solution itself came to 0.57 W/(m K), as a mean over directions. That and the figures below may be far off, and count as no values. In our tests, crystals that were too anharmonic mostly came out at 0.4 to 0.9 times their measured conductivities, but CuI at 4 times. The force constants were fitted to the forces in 178 randomly displaced supercells, with Born charges found by perturbation theory with r²SCAN.", "By direction, the solution came to 0.75 W/(m K) along a, 0.46 along b and 0.50 along c.", "The heat capacity is 1.51 MJ/(m³ K). In displacements as large as classical thermal motion's, the cubic forces are 22% of the harmonic ones. The strongest bonds set that figure, which says little of a loosely held atom. Over all the modes, most of which carry little heat, the phonons' widths are on average 8.9% of their frequencies, and would be 3.9% without four-phonon scattering. Four-phonon collisions make 27% of the scattering of those that carry the heat.", "Half of the heat is carried by phonons below 24 cm⁻¹, and nine tenths below 103, in a spectrum that reaches 289 and whose widest gap runs from 212 to 271. Half is carried by free paths of over 12 nm, in modes that hold 0.59% of the heat capacity. Half is carried by phonons that are faster than 1.5 km/s, and half by those that live longer than 7.1 ps. These medians follow whichever modes still carry the heat, so more scattering can raise them.", "By frequency, in steps of 20 cm⁻¹ from zero, the shares of the heat are 37, 32, 9, 7, 5 and 6%, with 5% above 120. By branch, counted from the lowest at each wavevector, the first 6 carry 22, 29, 19, 3, 2 and 1%, and the other 18 together 24%.", "These are the 8 modes with the largest shares of the heat on this mesh of 1,458 wavevectors, each with its number of equivalent wavevectors, its frequency, speed and lifetime, and their joint share: branch 3 at q = (1/9, 0, 1/9), ×4, 24 cm⁻¹, 3.5 km/s, 13 ps, 3.4%; branch 2 at q = (0, 0, 1/9), ×2, 8 cm⁻¹, 1.6 km/s, 110 ps, 2.9%; branch 3 at q = (1/9, 0, 0), ×2, 21 cm⁻¹, 3.9 km/s, 14 ps, 2.9%; branch 2 at q = (1/9, 1/9, 1/9), ×8, 15 cm⁻¹, 1.6 km/s, 26 ps, 2.6%; branch 3 at q = (0, 0, 1/9), ×2, 13 cm⁻¹, 2.7 km/s, 31 ps, 2.5%; branch 3 at q = (1/9, 1/9, 1/9), ×8, 29 cm⁻¹, 3.3 km/s, 4.8 ps, 2.0%; branch 1 at q = (0, 0, 1/9), ×2, 6 cm⁻¹, 1.5 km/s, 84 ps, 1.9%; branch 2 at q = (1/9, 1/9, 0), ×4, 12 cm⁻¹, 1.6 km/s, 34 ps, 1.8%. The modes nearest Γ also stand for the longer waves that the mesh misses, so their shares, and those of the lowest frequencies, depend on the mesh. The four-phonon rates are sampled at random, so the lifetime and share of a mode that is scattered mostly that way can be far off.", "It would be 39% higher without four-phonon scattering, 1% higher with one isotope of each element, and the same by relaxation times. Tunnelling between modes gives 29% of it, or 0.16 W/(m K), which is left out of the shares of the heat above. Our own correction for the longest sound waves, which phono3py's mesh samples poorly, gives 10% of the conductivity. In grains of 100 nm, whose walls scatter every phonon, it is 0.49 W/(m K), or 86% as much. Of the heat in those grains, tunnelling aside, half is carried below 29 cm⁻¹ and nine tenths below 107, and the lowest three branches carry 63%. With the bulk crystal's tunnelling, the conductivity within such a grain is 0.66 W/(m K) along a, 0.40 along b and 0.41 along c. Tunnelling isn't calculated again for the mean values without four-phonon scattering, with one isotope of each element and in grains, but is held at 0.16 W/(m K).", "By the fitted force constants, the lowest optical mode at Γ is 34 cm⁻¹, with 40% of its kinetic energy on Ba, 34% on Se and 25% on Ag; and the lowest mode of the waves that double the cell, at q = (1/2, 1/2, 0), is 29 cm⁻¹, with 58% of its kinetic energy on Ag and 36% on Se. Under 40 cm⁻¹ the fit can be off by tens of cm⁻¹, and can hide a weak instability.", "At 300 K its phonons are strongly damped. Heat then also shifts their frequencies, which is left out, and can change the value by a third or more.", "A separate calculation of its harmonic spectrum, by frozen waves, found no imaginary mode at its own wavevectors."]}, "run_times": {"this_property": ["Drawing of randomly displaced supercells: 1 s on 4 vCPUs (AMD EPYC).", "r²SCAN+rVV10 single point, 182 runs: from 13 s (32 atoms, 18 k-points) to 64 s (40 atoms, 72 k-points) on 16 vCPUs (AMD EPYC), summing to 79 min.", "r²SCAN DFPT permittivity and Born charges with their ground state (8 atoms, 192 k-points, further k-points of its own for the field's response): 75 s on 16 vCPUs (AMD EPYC).", "phono3py and FourPhonon, phonon Boltzmann transport with three-phonon scattering and randomly sampled four-phonon processes, after a fit of force constants to given forces (8 atoms, 1,458 three-phonon q-points): 4.8 min on 16 vCPUs (Intel Xeon).", "Together these used 23 vCPU-hours."]}}